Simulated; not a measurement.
{"formula": "Sc4Mg5Co2", "space_group": "P2/m", "property": "altermagnetism and spin splitting", "method": {"name": "r²SCAN", "program": "dft", "known_error": "Its classing of a given order agreed with a second analysis for all 137 antiferromagnets in our tests, so it is as sure as the calculated order and structure."}, "notes": ["The remaining notes are on the crystal's structure and ground state.", "r²SCAN puts the magnetic metals Cr, Fe and Co too low in energy beside many of their compounds, so one that has been made can seem unstable, most of all where that element is among its competing phases.", "r²SCAN can give a metal moments that are too large, or that the real one lacks, and can choose the wrong order."], "caution": "The crystal's structure or ground state is in some doubt; see the notes after the results.", "structure": {"cell": {"a": 7.683, "b": 3.266, "c": 9.322, "beta": 94.6}, "sites": [["Sc", "2m", 0.3074, 0, 0.5547], ["Sc", "2m", 0.3284, 0, 0.171], ["Mg", "1b", 0, 0.5, 0], ["Mg", "2n", 0.0446, 0.5, 0.3357], ["Mg", "2n", 0.3313, 0.5, 0.857], ["Co", "2n", 0.4305, 0.5, 0.3663]], "relaxed_in": "r²SCAN", "starting_structure": "a calculated one from the Alexandria database"}, "values": {"is_altermagnet": false, "largest_spin_moment_within_a_sphere_μB": 1.02}, "ground_state": {"method": "r²SCAN", "program": "dft", "energy_above_hull_meV_per_atom": 88, "magnetic_order": "antiferromagnetic", "kind_of_order_is_decided_in_this_method": false}, "notes_on_the_results": {"notes": ["In the calculated order, spins are parallel out to 6.53 Å, and opposed in all of the Co–Co pairs at 7.00 Å and in none at 7.04 Å. The real crystal's pattern can be another.", "It isn't an altermagnet, since a translation takes one spin's atoms to the other's, which makes the two spins' bands the same at every k-point. None of the orders that were searched is one.", "The remaining notes are on the crystal's structure and ground state.", "The magnetic order is undecided, since the lowest states are too close to rank with confidence."]}}